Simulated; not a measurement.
{"formula": "Sc5Mg4Hf", "space_group": "P4/mmm", "property": "optical response and colour of a metal", "method": {"name": "r²SCAN", "program": "dft", "known_error": "In our tests on 21 metals, its reflectance near 633 nm missed the measured one by 4 percentage points in the median, but by 19 to 28 in copper, TiN and AuAl₂, and in an earlier test by 38 in VN."}, "notes": ["The spectrum is that of independent particles, without local fields or spin–orbit coupling. The free electrons' damping isn't calculated, but taken as 0.1 eV. The transitions between bands are smeared by 0.1 eV, and their lifetimes, which would smooth peaks and dips, are left out.", "A reflectance is a flat surface's at normal incidence, and the colour is that of its mirror reflection in daylight. They and ε are means over polarisations. The film is free-standing and has that mean ε, and the sunlight is AM1.5G. The sphere is far smaller than the wavelength, and a value for a range is a mean over photon energy.", "The lowest plasmon is taken as the first energy at which ε₁ rises through zero with an ε₂ under 2, or under 5 if that zero is sharp. The strongest peak of energy loss can lie far higher. Over 8 eV ε₁ often grazes zero, so the plasmon can be many eV wide, and another zero could have counted. Its energy hasn't been tested against measurement."], "values": {"unscreened_plasma_energy_of_free_electrons_eV": 3.2, "least_unscreened_plasma_energy_over_polarisations_eV": 1.65, "polarisation_of_plasmon_and_onset": "across c", "lowest_plasmon_eV": 12.72, "interband_onset_eV": null, "reflectance_percent": {"450 nm": 53, "550 nm": 54, "633 nm": 57, "650 nm": 57}, "permittivity_at_633_nm": {"ε1": -5.3, "ε2": 15}, "interband_ε2": {"0.5 eV": 56, "0.75 eV": 43, "1 eV": 36, "1.25 eV": 25, "1.5 eV": 19, "2 eV": 15, "3 eV": 9.3, "5 eV": 6.4}, "plasmonic_quality_−ε1/ε2_at_633_nm": 0.35, "colour_CIELAB": {"L*": 79, "a*": 2, "b*": 2, "C*": 3}, "sunlight_absorbed_by_an_opaque_piece_percent": 40, "daylight_through_a_10_nm_film_percent": 33, "width_of_hyperbolic_range_eV": 0.0, "absorption_of_a_small_sphere_in_water_um2_per_um3": {"400 to 700 nm": 23, "700 to 1350 nm": 6.3}, "mean_interband_ε2_from_800_to_2500_nm": 35}, "structure": {"cell": {"a": 3.25, "c": 22.167}, "sites": [["Sc", "1a", 0, 0, 0], ["Sc", "2g", 0, 0, 0.1999], ["Sc", "2g", 0, 0, 0.4027], ["Mg", "2h", 0.5, 0.5, 0.0999], ["Mg", "2h", 0.5, 0.5, 0.2993], ["Hf", "1d", 0.5, 0.5, 0.5]], "relaxed_in": "r²SCAN", "starting_structure": "a calculated one from the Alexandria database"}, "ground_state": {"method": "r²SCAN", "program": "dft", "energy_above_hull_meV_per_atom": 19, "magnetic_order": "none"}, "notes_on_the_results": {"notes": ["The free electrons' plasma energy is 3.20 eV (3.7 across c and 1.7 along c). The plasmon is given for light polarised across c, where the crystal conducts best. That polarisation's ε₁ first rises through zero at 4.19 eV, but with an ε₂ of 5.4 that is too damped to count as a plasmon. The lowest zero that is sharp, or has little loss, is the plasmon at 12.72 eV.", "Up to 8 eV, the mean ε₂ of the transitions between bands has a local peak of 8.2 at 5.4 eV. For light polarised across c, the ε₂ of the transitions between bands is already over 1 at 0.3 eV, the lowest energy that is looked at, so no onset is given. A clear window, in which it stays under 1 just above the plasmon, is looked for only where the plasmon lies under 5 eV.", "At 633 nm, depending on the polarisation, it reflects 54% across c and 62% along c, a contrast of 8 points.", "Between 0.5 and 5 eV, a small sphere of it in water absorbs with its most prominent peak at 3.92 eV, where its cross-section for each volume is 68 μm² per μm³ and ε is −1.8 + 5.1i for the polarisation that absorbs most. The sphere's plasmon needs ε₁ near −3.5 and a small ε₂.", "From 4.20 eV to 4.48 eV, ε₁ is negative for one polarisation and positive for another. But to count as hyperbolic it has to be larger in size than ε₂ in both, and no such range is 0.05 eV wide. Within that stretch it comes nearest at 4.40 eV, where ε is 0.42 + 6.5i across c and −2.0 + 7.4i along c."]}, "run_times": {"this_property": ["r²SCAN single point with independent-particle optics (10 atoms, 242 k-points, 159 bands, k·p interpolation between the k-points): 2.3 min on 4 vCPUs (AMD EPYC)."]}}